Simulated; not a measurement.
{"material": "Ibam V₆Si₅(010) on Fm-3m Pb(100)", "family": "joints between two conductors", "design": {"substrate": "Pb", "film": "V6Si5", "fit": 1}, "method": "One abrupt interface between two stoichiometric slabs in vacuum, at 0 K, with the film strained to the substrate. Indices are on the axes of each space group's standard setting. Each crystal was relaxed beforehand in r²SCAN+rVV10 in VASP. The learned potential PET-MAD ranked its faces and endings, and with D3 chose the arrangement, and but for magnetic metals and some other magnets set the film's thinning and inner displacements and each slab's far face, which DFT holds as they are. r²SCAN+rVV10 in our DFT code (PAW, 480 eV, dipole correction) relaxed up to 6 Å on each side of the interface, and the same atoms of each slab alone, for up to three pairs of endings. The values are those of the pair with the highest work of separation less the cost of its two cuts, which is the potential's less what the bare slabs gain in DFT.", "check_against_measurements": {"summary": "The works were compared with published values for 30 pairs. The 6 pairs of solid elements, whose values rest on estimated surface energies, were 0.27 J/m² off (root mean square), but the 24 of a metal on a carbide, nitride or boride, mostly measured as liquid drops and then raised by 28% (the median by which the solid metals' calculated surface energies exceed their liquids' measured surface tensions), were 1.3 J/m² too high on average, and their differences hardly beat predicting none (1.15 against 1.26 J/m²). The work functions of 41 faces, nearly all of elements, were 0.31 eV off, and 0.11 eV too low on average. Works between other compounds, and the distance, are unchecked. About a fifth of the library was added after this comparison: most of its magnets, ordered alloys and semimetals, every crystal of over 24 atoms, and those with Pr, Nd or a noble gas.", "properties": {"work of separation": {"bar": "missed, with an error in a change of 1.18 J/m², against a bar of 0.45 and 1.44 for predicting no change", "least_change_taken_as_resolved": "1.45 J/m²"}, "contact potential": {"bar": "missed, with an error in a change of 0.41 eV, against a bar of 0.30 and 0.82 for predicting no change", "least_change_taken_as_resolved": "0.45 eV"}}}, "warnings": ["Nothing tests how far the two crystals would react in time, or whether this interface could be grown. Other faces, endings or oxygen contents can give very different values."], "caution": "Some of these results are doubtful; see the notes after them.", "substrate": {"formula": "Pb", "space_group": "Fm-3m", "lattice_lengths_A": [4.963, 4.963, 4.963], "face": "(100)", "cells_in_the_ending": 1, "outer_planes_before_relaxing": "Pb, Pb at 2.5 Å", "bare_work_function_eV": 3.84}, "film": {"formula": "V6Si5", "space_group": "Ibam", "lattice_lengths_A": [7.438, 15.801, 4.793], "face": "(010)", "cells_in_the_ending": 1, "outer_planes_before_relaxing": "V₂Si₂, V₂ at 1.3 Å, V₂ at 2.0 Å, Si₂ at 2.4 Å", "on_the_relaxed_bare_face": "each element's outermost atom lies at a depth of 0.0 Å for Si and 0.3 Å for V", "note": "The lattice lengths are the unstrained crystal's, and the bare levels the strained film's.", "bare_work_function_eV": 4.41}, "fit": "2 cells of V₆Si₅(010) on 6 of Pb(100), with [001] along [001], in 73.9 Å² and 118 atoms; the film is strained by +3.5% and +0.1% in the plane and −0.7% along its normal", "values": {"work_of_separation_J_per_m2": 1.86, "shortest_distance_across_A": 2.74, "contact_potential_eV": 0.57}, "standard_errors": {}, "definitions": {"work_of_separation_J_per_m2": "The energy to part the interface into two relaxed slabs, with the film still strained.", "shortest_distance_across_A": "The shortest distance between an atom of the substrate and one of the film.", "contact_potential_eV": "The film's work function less the substrate's, on the bare faces that join."}, "search": ["the learned potential PET-MAD, with D3's dispersion, relaxed 30 placings of 3 pairs of endings, and has a work of separation of 2.09 J/m² for this one", "V₆Si₅ ends, before relaxing and in one cell of its face, in V₂Si₂, V₂ at 1.3 Å, V₂ at 2.0 Å, Si₂ at 2.4 Å"], "other_endings": ["in the same DFT with V₆Si₅ ending in Si, V₂Si₂ at 1.0 Å, V₂ at 2.3 Å, V₂ at 3.0 Å (the cut goes through a plane of Si₂, and leaves it partly filled, with Si), which ranks 0.33 J/m² behind: contact potential +0.95 eV and work of separation 1.55 J/m², with a bare work function of 4.80 eV for V₆Si₅ and Si–Pb nearest across (its joined cell's furthest atom, of Pb, moved 0.91 Å)", "in the same DFT with V₆Si₅ ending in Si₂, V₂Si₂ at 1.0 Å, V₂ at 2.3 Å, V₂ at 3.0 Å, which ranks 0.52 J/m² behind: contact potential +1.03 eV and work of separation 1.35 J/m², with a bare work function of 4.87 eV for V₆Si₅ and Si–Pb nearest across (its joined cell's furthest atom, of Si, moved 0.43 Å)"], "bonding": "shortest distance across 2.74 Å (V–Pb, the film's atom first); contacts within 1.17 times their covalent radii and 0.7 Å of both atoms' shortest: V–Pb 18.9 per nm² at 2.74–3.20 Å, Si–Pb 5.4 per nm² at 2.95–3.00 Å", "structure": {"cell_A": [[3.509, 3.509, 0.0], [-10.527, 10.527, 0.0], [0.0, 0.0, 40.32]], "symbols": "Pb Pb Pb Pb Pb Pb Pb Pb Pb Pb Pb Pb Pb Pb Pb Pb Pb Pb Pb Pb Pb Pb Pb Pb Pb Pb Pb Pb Pb Pb Si Si Si Si V V V V V V Si Si Si Si V V V V V V Si Si Si Si Si Si V V V V V V Si Si Si Si V V V V V V Si Si Si Si Si Si V V V V V V Si Si Si Si V V V V V V Si Si Si Si Si Si V V V V V V Si Si Si Si V V V V V V Si Si", "substrate_atoms": 30, "positions_from_the_learned_potential_A": [[-3.51, 10.52, 6.84], [-5.27, 8.77, 9.21], [-3.51, 10.53, 11.78], [-5.24, 8.79, 14.18], [-6.24, 6.58, 17.96], [-7.02, 10.52, 6.84], [-5.27, 12.28, 9.21], [-7.02, 10.53, 11.78], [-5.25, 12.24, 14.19], [-7.03, 10.46, 16.66], [-0.0, 7.01, 6.84], [-1.76, 5.26, 9.21], [-0.0, 7.02, 11.78], [-1.71, 5.24, 14.19], [-3.44, 3.52, 16.67], [-3.51, 7.01, 6.84], [-1.76, 8.77, 9.21], [-3.51, 7.02, 11.78], [-5.24, 5.32, 14.09], [-3.27, 7.28, 16.56], [-7.02, 14.03, 6.84], [1.75, 1.75, 9.21], [0.0, 0.0, 11.78], [1.7, 1.73, 14.09], [3.26, 3.28, 16.56], [-0.0, 3.51, 6.84], [1.75, 5.26, 9.21], [-0.0, 3.51, 11.78], [1.73, 5.25, 14.19], [0.44, 2.73, 17.97], [-1.04, 1.04, 33.47], [0.72, 2.8, 33.48], [-1.6, 6.91, 32.99], [-2.24, 3.96, 32.99], [0.19, 5.06, 32.82], [-4.03, 5.8, 32.82], [-0.81, 2.57, 31.44], [-3.02, 8.3, 31.43], [-3.68, 3.68, 30.93], [-1.92, 5.44, 30.95], [-4.34, 6.1, 30.46], [0.5, 4.76, 30.46], [-2.09, 7.35, 29.32], [-1.75, 3.52, 29.33], [-6.31, 6.31, 28.96], [-4.55, 8.06, 28.95], [-0.46, 5.72, 28.22], [-3.38, 5.14, 28.21], [-1.46, 3.22, 27.0], [-2.37, 7.64, 27.0], [-4.96, 6.7, 26.99], [1.12, 4.17, 26.99], [-1.92, 5.43, 25.98], [-3.67, 3.68, 25.98], [-0.63, 2.41, 24.97], [-3.21, 8.45, 24.97], [-4.13, 5.88, 24.96], [0.29, 4.98, 24.96], [-1.65, 6.9, 23.77], [-2.21, 3.96, 23.78], [0.7, 2.79, 22.99], [2.45, 4.54, 22.99], [0.0, 5.28, 22.65], [-3.86, 5.57, 22.64], [-1.27, 2.98, 21.48], [-2.58, 7.89, 21.44], [-1.93, 5.42, 21.14], [-0.18, 7.17, 20.96], [-4.78, 6.58, 20.57], [0.96, 4.32, 20.58], [-1.89, 7.57, 19.13], [-1.97, 3.18, 19.18], [-0.63, 5.4, 19.03], [-3.23, 5.39, 19.01], [-6.31, 6.31, 33.47], [-4.54, 8.06, 33.48], [-6.87, 12.17, 32.99], [-7.5, 9.22, 32.99], [-5.07, 10.32, 32.82], [-9.3, 11.06, 32.82], [-6.07, 7.84, 31.44], [2.24, 3.03, 31.43], [-8.94, 8.94, 30.93], [-7.18, 10.7, 30.95], [-9.6, 11.37, 30.46], [-4.76, 10.02, 30.46], [-7.35, 12.61, 29.32], [-7.02, 8.78, 29.33], [-1.04, 1.04, 28.96], [0.71, 2.8, 28.95], [-5.72, 10.98, 28.22], [-8.64, 10.4, 28.21], [-6.73, 8.49, 27.0], [-7.64, 12.9, 27.0], [0.3, 1.43, 26.99], [-4.14, 9.43, 26.99], [-7.18, 10.69, 25.98], [-8.94, 8.94, 25.98], [-5.9, 7.67, 24.97], [2.06, 3.19, 24.97], [-9.39, 11.15, 24.96], [-4.98, 10.24, 24.96], [-6.9, 12.18, 23.77], [-7.46, 9.22, 23.78], [-4.54, 8.07, 22.98], [-6.3, 6.32, 22.99], [-5.28, 10.53, 22.65], [-9.08, 10.88, 22.65], [-6.49, 8.28, 21.48], [-7.88, 13.12, 21.44], [-7.17, 10.71, 20.96], [-8.93, 8.96, 21.14], [0.44, 1.27, 20.57], [-4.31, 9.57, 20.59], [-7.57, 12.42, 19.13], [-6.69, 8.99, 19.18], [-5.39, 11.16, 19.03], [-8.9, 10.25, 19.01]], "relaxed_positions_A": [[-3.51, 10.52, 6.84], [-5.27, 8.77, 9.21], [-3.51, 10.53, 11.78], [-5.22, 8.8, 14.13], [-6.28, 6.59, 17.95], [-7.02, 10.52, 6.84], [-5.27, 12.28, 9.21], [-7.02, 10.53, 11.78], [-5.24, 12.22, 14.18], [-7.04, 10.47, 16.65], [-0.0, 7.01, 6.84], [-1.76, 5.26, 9.21], [0.0, 7.02, 11.78], [-1.69, 5.24, 14.18], [-3.45, 3.54, 16.65], [-3.51, 7.01, 6.84], [-1.76, 8.77, 9.21], [-3.51, 7.02, 11.78], [-5.24, 5.34, 14.07], [-3.24, 7.27, 16.56], [-7.02, 14.03, 6.84], [1.75, 1.75, 9.21], [0.0, 0.0, 11.78], [1.67, 1.73, 14.07], [3.26, 3.24, 16.56], [-0.0, 3.51, 6.84], [1.75, 5.26, 9.21], [0.0, 3.51, 11.78], [1.73, 5.22, 14.14], [0.43, 2.77, 17.95], [-1.04, 1.04, 33.46], [0.72, 2.79, 33.47], [-1.6, 6.91, 32.99], [-2.23, 3.95, 32.98], [0.2, 5.05, 32.82], [-4.03, 5.8, 32.82], [-0.81, 2.57, 31.43], [-3.02, 8.29, 31.42], [-3.67, 3.68, 30.92], [-1.92, 5.43, 30.94], [-4.34, 6.1, 30.46], [0.5, 4.76, 30.46], [-2.08, 7.34, 29.32], [-1.75, 3.51, 29.32], [-6.3, 6.31, 28.95], [-4.55, 8.06, 28.94], [-0.46, 5.72, 28.21], [-3.38, 5.14, 28.21], [-1.46, 3.22, 27.0], [-2.37, 7.64, 26.99], [-4.96, 6.7, 26.98], [1.12, 4.17, 26.98], [-1.92, 5.43, 25.97], [-3.67, 3.67, 25.98], [-0.63, 2.41, 24.97], [-3.2, 8.45, 24.97], [-4.13, 5.88, 24.96], [0.29, 4.97, 24.95], [-1.65, 6.91, 23.73], [-2.2, 3.96, 23.73], [0.72, 2.79, 22.98], [2.45, 4.55, 22.99], [0.02, 5.29, 22.64], [-3.86, 5.59, 22.63], [-1.25, 2.99, 21.47], [-2.61, 7.87, 21.43], [-1.92, 5.43, 21.14], [-0.18, 7.19, 20.98], [-4.8, 6.55, 20.53], [0.97, 4.35, 20.55], [-1.86, 7.6, 19.14], [-1.98, 3.18, 19.18], [-0.65, 5.39, 18.98], [-3.18, 5.41, 18.97], [-6.3, 6.31, 33.46], [-4.54, 8.06, 33.47], [-6.87, 12.17, 32.99], [-7.5, 9.22, 32.98], [-5.07, 10.32, 32.82], [-9.3, 11.06, 32.82], [-6.07, 7.83, 31.43], [2.24, 3.03, 31.42], [-8.94, 8.94, 30.92], [-7.18, 10.7, 30.94], [-9.6, 11.37, 30.46], [-4.76, 10.02, 30.46], [-7.35, 12.61, 29.32], [-7.01, 8.78, 29.32], [-1.04, 1.04, 28.95], [0.71, 2.8, 28.94], [-5.72, 10.98, 28.21], [-8.64, 10.4, 28.21], [-6.73, 8.49, 27.0], [-7.63, 12.9, 26.99], [0.3, 1.43, 26.98], [-4.14, 9.43, 26.98], [-7.18, 10.69, 25.97], [-8.94, 8.94, 25.98], [-5.9, 7.67, 24.97], [2.06, 3.19, 24.97], [-9.39, 11.15, 24.96], [-4.97, 10.24, 24.95], [-6.9, 12.18, 23.73], [-7.47, 9.22, 23.73], [-4.55, 8.08, 22.98], [-6.3, 6.31, 22.98], [-5.28, 10.51, 22.64], [-9.1, 10.88, 22.63], [-6.5, 8.26, 21.47], [-7.87, 13.14, 21.43], [-7.19, 10.71, 20.98], [-8.93, 8.94, 21.14], [0.47, 1.29, 20.53], [-4.35, 9.56, 20.55], [-7.6, 12.39, 19.14], [-6.68, 9.0, 19.18], [-5.39, 11.18, 18.98], [-8.92, 10.2, 18.97]], "largest_force_eV_per_A": 0.012}, "notes_on_the_results": {"warnings": ["The joined cell has rearranged, moving an atom of Pb in Pb by 1.5 Å, and another search could end elsewhere."]}, "run_times": ["structure search with the learned potential PET-MAD and D3 (118 atoms): 703 s on 16 vCPUs (AMD EPYC).", "r²SCAN+rVV10 relaxation of a slab in our DFT code, 7 runs (30 to 118 atoms): 29 to 596 s each on 16 vCPUs (AMD EPYC, Intel Xeon).", "r²SCAN+rVV10 single point of a slab in our DFT code, 7 runs (30 to 118 atoms): 28 to 236 s each on 16 vCPUs (AMD EPYC, Intel Xeon)."]}